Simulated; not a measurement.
{"formula": "Sn2Se3", "space_group": "P-3m1", "property": "band gap", "method": {"name": "HSE06, without phonons or spin–orbit coupling, but for the values that name the coupling", "program": "dft", "known_error": "In our tests HSE06 closed several narrow gaps, of up to 0.3 eV, and an optical one of 0.75 eV. A zero can also be false where the real crystal has a lower symmetry."}, "notes": ["The calculation keeps the crystal's symmetry, so it could miss a gap that needs orbitals or charges to order, or atoms to pair."], "caution": "The crystal's structure or ground state is in some doubt; see the notes after the results.", "structure": {"cell": {"a": 3.993, "c": 9.462}, "sites": [["Sn", "2d", "1/3", "2/3", 0.1905], ["Se", "1a", 0, 0, 0], ["Se", "2d", "1/3", "2/3", 0.653]], "relaxed_in": "r²SCAN+rVV10", "starting_structure": "a calculated one from the Alexandria database"}, "values": {"band_gap_eV": 0.0, "band_gap_with_spin_orbit_eV": 0.0}, "ground_state": {"method": "r²SCAN+rVV10", "program": "dft", "energy_above_hull_meV_per_atom": 24, "band_gap_eV": 0.0, "band_gap_with_spin_orbit_eV": 0.0, "magnetic_order": "none"}, "notes_on_the_results": {"notes": ["When HSE06 is made self-consistent with spin–orbit coupling, there is still no gap.", "The remaining notes are on the crystal's structure and ground state.", "Another structure of this formula, one built by analogy with a form of Sn₂S₃, in space group Pnma, lies 19 meV per atom below the crystal."]}, "run_times": {"this_property": ["HSE06 single point with band energies (5 atoms, 144 k-points, bands at 5 k-points): 52 s on 16 vCPUs (Intel Xeon).", "r²SCAN+SOC single point with band energies (5 atoms, 243 k-points, with a search for the band edges over many further k-points): 10 s on 16 vCPUs (AMD EPYC).", "HSE06+SOC single point with band energies (5 atoms, 144 k-points, bands at 2 k-points): 2.8 min on 16 vCPUs (AMD EPYC).", "r²SCAN single point, 2 runs (5 atoms): 9 s (72 k-points) and 13 s (882 k-points) on 4 vCPUs.", "r²SCAN single point with band energies (5 atoms, 450 k-points, bands at 235 k-points): 18 s on 4 vCPUs (AMD EPYC).", "Together these used 63 vCPU-minutes."]}}